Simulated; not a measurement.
{"formula": "La5Co2", "space_group": "C2/c", "property": "surface energy and work function", "of": {"face": "(0 0 1)", "termination": "Co, with La at 0.18 Å beneath it as cut"}, "method": {"name": "r²SCAN on a slab", "program": "dft", "known_error": "In our r²SCAN tests, work functions were 0.2 eV too low on average and up to 0.7 (37 faces of 16 crystals), and five elements' mean surface energies within 21% of measurement; compounds' are untested."}, "notes": ["The slab has no spin, so any moment that Co would take up at the face is left out.", "The surface stress is rough: in our test on one face of a metal, it went from 0.8 to 1.9 N/m with the mesh and the thickness.", "The cut breaks 19.3 La–La (3.42 to 3.95 Å) and 10.6 La–Co (2.71 to 3.19 Å) bonds per nm², for the two new faces together.", "The slab is bare and stoichiometric. A learned potential (PET-OMat) chose its cut and starting positions, from which r²SCAN relaxed it. A reconstruction may have been missed, and no other thickness was tried.", "The remaining notes are on the crystal's structure and ground state.", "r²SCAN puts the magnetic metals Cr, Fe and Co too low in energy beside many of their compounds, so one that has been made can seem unstable, most of all where that element is among its competing phases."], "structure": {"cell": {"a": 16.585, "b": 6.858, "c": 7.046, "beta": 92.93}, "sites": [["La", "4e", 0, 0.0842, 0.25], ["La", "8f", 0.092, 0.3728, 0.883], ["La", "8f", 0.2156, 0.0705, 0.3478], ["Co", "8f", 0.1095, 0.2163, 0.5921]], "relaxed_in": "r²SCAN", "starting_structure": "a calculated one from the Alexandria database", "slab": {"atoms": 28, "thickness_A": 14.1, "surface_cell": {"a": 6.86, "b": 8.97, "gamma": 67.5}}}, "values": {"surface_energy_J_per_m2": 0.89, "work_function_eV": 2.79, "tensile_surface_stress_averaged_over_directions_N_per_m": 0.9, "outer_atoms_move_out_from_slab_middle_A": {"Co": -0.26}}, "ground_state": {"method": "r²SCAN", "program": "dft", "energy_above_hull_meV_per_atom": 29, "magnetic_order": "none"}, "notes_on_the_results": {"notes": ["Relaxing forms new La–Co bonds of 2.17 Å in place of severed ones.", "Another cut of this face gives 0.86 J/m², as the mean of its two sides."]}, "run_times": {"this_property": ["The learned potential PET-OMat, first guess at the structure, which DFT may not use (14 atoms): 10 s on 4 vCPUs (AMD EPYC).", "The learned potential PET-OMat, screening and relaxations of candidate slabs, 3 runs (at most 112 atoms): from 70 s (1 face) to 4.5 min (14 faces) on 16 vCPUs, summing to 7.0 min.", "r²SCAN relaxation in a fixed cell, 4 runs (28 atoms, cell with vacuum): from 77 s (30 k-points, 7 steps) to 2.9 min (30 k-points, 11 steps) on 16 vCPUs (AMD EPYC), summing to 8.1 min.", "r²SCAN single point, 7 runs: from 25 s (14 atoms, 8×8×8 k-mesh) to 8.5 min (28 atoms, 56 k-points, cell with vacuum) on 16 vCPUs, summing to 18 min.", "Together these used 8.8 vCPU-hours.", "These runs were for 4 cuts of its faces together."]}}